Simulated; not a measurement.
{"material": "amorphous Hf₅₁Al₄₉ oxynitride with 36% N", "nominal_atomic_percent": {"Al": 19.7, "Hf": 20.5, "N": 21.53, "O": 38.27}, "how_its_cells_were_made": "The learned potential PET-MAD-S 1.6 cooled 6 melts of about 102 atoms (starting temperature 4200 to 4400 K) at 93 to 98 K/ps, with its pressure corrected to DFT's, to 45% of their starting temperature, and then to 300 K in a few ps. VASP, in r²SCAN+rVV10 without spin, then relaxed each glass's atoms and volume at 0 K. Springs kept the hot anions from pairing. So fast a quench leaves more disorder than a real glass has, and the composition may really crystallise or unmix.", "cell": "Number 5 of 6. One cell's values scatter about the glass's.", "atoms_in_the_cell": {"Al": 20, "Hf": 21, "N": 22, "O": 39}, "structure": {"method": "A learned potential's quench, last relaxed in r²SCAN+rVV10 by our DFT code.", "cubic_cell_side_angstrom": 10.566, "positions_angstrom": {"Al": [[9.07, 7.78, 4.14], [2.54, 0.48, 6.61], [1.03, 4.38, 3.85], [1.07, 8.39, 6.08], [4.45, 2.66, 0.21], [9.68, 5.59, 6.3], [6.54, 7.03, 8.19], [2.22, 2.92, 8.59], [3.13, 2.66, 2.83], [1.55, 4.04, 0.55], [3.6, 3.3, 5.68], [0.52, 1.01, 0.14], [0.82, 9.44, 9.4], [3.66, 8.02, 4.13], [7.37, 2.51, 0.19], [6.28, 5.07, 0.37], [9.07, 3.17, 4.55], [9.66, 2.51, 1.83], [4.76, 0.44, 4.49], [4.72, 1.3, 7.64]], "Hf": [[6.49, 7.39, 2.83], [6.33, 5.42, 5.26], [3.17, 10.24, 1.59], [8.1, 10.33, 2.72], [4.31, 7.19, 10.37], [4.16, 8.37, 7.29], [6.54, 2.68, 3.19], [8.35, 0.59, 8.6], [9.15, 4.81, 9.54], [4.02, 5.37, 2.75], [10.33, 1.1, 6.47], [1.21, 6.5, 9.17], [0.57, 0.25, 3.42], [7.07, 3.09, 7.07], [9.25, 5.34, 2.29], [9.28, 8.11, 7.69], [7.1, 9.9, 5.94], [5.99, 9.88, 10.48], [8.63, 7.86, 0.23], [1.01, 7.36, 1.76], [4.13, 4.85, 8.02]], "N": [[10.12, 1.67, 4.58], [8.55, 3.54, 2.81], [3.27, 3.75, 1.34], [9.03, 10.1, 6.88], [6.02, 3.39, 0.96], [7.2, 9.03, 1.39], [3.87, 1.45, 5.86], [4.12, 2.65, 8.89], [7.9, 6.21, 3.74], [10.31, 5.62, 8.03], [10.02, 7.4, 5.73], [5.21, 3.98, 6.49], [2.77, 3.94, 4.13], [10.08, 0.73, 1.71], [5.34, 6.29, 1.37], [5.45, 8.41, 9.03], [10.54, 8.07, 10.29], [0.13, 5.38, 0.34], [7.36, 3.18, 5.1], [6.55, 1.0, 7.27], [0.95, 8.43, 7.89], [5.1, 6.88, 4.15]], "O": [[2.21, 1.19, 2.59], [2.31, 4.64, 9.42], [5.13, 9.46, 5.81], [6.9, 1.05, 9.91], [1.49, 1.59, 7.5], [4.45, 8.86, 0.9], [8.05, 9.3, 9.41], [1.27, 2.51, 10.16], [10.29, 4.37, 5.12], [7.97, 5.73, 0.66], [5.31, 6.55, 6.95], [9.14, 2.87, 0.13], [3.6, 10.29, 7.84], [7.41, 3.73, 9.13], [0.48, 5.93, 3.18], [3.96, 9.69, 3.51], [7.92, 5.27, 6.63], [10.29, 0.31, 9.29], [9.46, 7.56, 2.15], [4.52, 0.84, 0.56], [4.63, 1.8, 3.27], [0.57, 3.52, 2.25], [3.22, 6.83, 8.43], [2.78, 6.98, 2.96], [2.76, 7.99, 5.68], [1.27, 10.21, 5.63], [9.73, 9.47, 3.8], [2.4, 7.04, 0.34], [7.48, 8.78, 4.14], [7.36, 8.09, 6.92], [2.59, 3.94, 7.03], [1.51, 9.19, 2.41], [5.57, 5.69, 9.39], [1.85, 10.33, 10.55], [9.08, 2.27, 7.51], [5.52, 4.38, 3.64], [8.13, 6.77, 9.03], [7.46, 1.4, 1.8], [6.65, 0.56, 4.18]]}}, "density": {"method": "The volume that VASP's r²SCAN+rVV10 gave after the learned potential's quench.", "known_error": "It was 4% from the measured density (root mean square) in 45 oxide glasses and dense films.", "g_per_cm3": 7.35}, "thermal_conductivity": {"method": "Calculated by the harmonic theory of Allen and Feldman, in r²SCAN+rVV10 without spin, by our plane-wave PAW DFT code. That relaxed the cell's atoms again at its volume, to 0.003 eV/Å, and found its force constants by perturbation theory, at 500 eV and Γ. They were interpolated to 4×4×4 wavevectors, with the long-ranged forces of the Born charges. A mode's diffusivity sums its couplings to the others by the heat flux, and we gave that sum's delta function a Gaussian's standard deviation of 1.3 meV, which is four spacings of the lower half of the modes. The modes have Bose–Einstein statistics, and the structure is frozen at every temperature. Anharmonicity, the long free paths of sound waves, any electrons' heat and a film's interfaces are left out.", "known_error": "It usually reads low, and it failed its check on films. For about 55 bulk oxide glasses at room temperature, it gave a median 0.8 of the measured value, and 0.65 to 1.1 for eight in ten. About a quarter of those were measured as diffusivities, which we multiplied by our own heat capacities. For 19 oxide and nitride films the median was 0.8 too, but that range was 0.5 to 1.6, and it predicted the changes between one laboratory's films no better than assuming none. In–Zn and In–Ga–Zn oxides read 0.45 to 0.75, and no oxide of Hf or Zr could be checked. Other temperatures are nearly unchecked, and the cold values can be much lower still, as Si₃N₄'s was at 100 K.", "at_300_k_w_per_m_k": 0.87, "along_x_y_and_z_at_300_k_w_per_m_k": [0.859, 0.859, 0.893], "by_temperature_w_per_m_k": {"100 K": 0.363, "150 K": 0.537, "200 K": 0.679, "250 K": 0.789, "300 K": 0.87, "400 K": 0.977, "500 K": 1.04, "600 K": 1.08}}, "dielectric_response": {"method": "Perturbation theory in r²SCAN+rVV10 by our DFT code, on a shifted 2×2×2 mesh, with the ions' part from the harmonic modes at Γ. One soft mode can dominate that part in a cell.", "known_error": "These weren't themselves checked against measurements. In 356 oxide cells both constants were a median 2% above those of a method in VASP, whose static constant erred by about 25% against measured oxides. That one was 1.6 to 1.8 times too high for five of nine films with much La or Zr, and only 0.4 to 0.6 of the four highest measured constants, those of Nb₂O₅, SrTa₂O₆, LaLuO₃ and a bismuth borate.", "electronic_dielectric_constant": 4.66, "static_dielectric_constant": 19.3, "mean_born_charges_e": {"Al": 2.87, "Hf": 4.72, "N": -2.79, "O": -2.44}}, "run_times": ["r²SCAN+rVV10 relaxation, perturbation theory with a field and Allen–Feldman sums in our DFT code (102 atoms): 645 s on 16 vCPUs (AMD EPYC)."]}